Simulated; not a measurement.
{"formula": "BaSiO3", "space_group": "R-3m", "property": "point defect", "of": {"defect": "F on O's site", "site": ["O", "18h", 0.1413, 0.8587, 0.5583]}, "method": {"name": "HSE06 supercell at one k-point, with the atoms held where r²SCAN left them after a search in PBEsol, and corrected for its size", "program": "VASP 6.6.1, with our DFT code for the band gap and the permittivities, and pydefect 0.10.1 for the correction"}, "notes": ["Charges from +1 to −1 were calculated, in a supercell of 90 atoms whose images lie 10.8 Å apart. There, at one mean-value k-point, away from Γ, VASP relaxed twelve defect structures with PBEsol, and then, with r²SCAN, the best at each charge that the defect held. A relaxation stops, often at its first step in the second functional, once it is predicted to gain under 4 meV more in the first or 8 meV in the second, and that gain is counted. One that runs out of steps may have up to 50 meV left. The size correction (after Kumagai and Oba) uses a static permittivity of 17 to 27 by axis. Of two sites it is on the one that is lowest at a charge of +1, by 0.37 eV in PBEsol. Its other charges were started only there, and on another site its levels may differ.", "Only the nearest neighbours are listed, so longer bonds may be left out.", "The remaining notes are on the crystal's structure and ground state.", "A real form can lie above another if it is made at high pressure or temperature. DFT can also misrank two forms, as r²SCAN puts rutile above anatase, and hcp Co above bcc.", "The gap in r²SCAN is typically 20 to 30% too narrow, by our tests."], "caution": "Some of these results are doubtful; see the notes after them.", "structure": {"cell": {"a": 5.552, "c": 19.967}, "sites": [["Ba", "3a", 0, 0, 0], ["Ba", "6c", 0, 0, 0.2135], ["Si", "3b", 0, 0, 0.5], ["Si", "6c", 0, 0, 0.3806], ["O", "9e", 0.5, 0, 0], ["O", "18h", 0.1413, 0.8587, 0.5583]], "relaxed_in": "r²SCAN", "starting_structure": "a calculated one from the Materials Project"}, "values": {"host_band_gap_eV": 5.31, "stable_charges": null, "transition_levels": [{"charges": "+1/-1", "above_valence_band_eV": null, "below_conduction_band_eV": null}]}, "ground_state": {"method": "r²SCAN", "program": "our DFT code", "energy_above_hull_meV_per_atom": 256, "magnetic_order": "none"}, "notes_on_the_results": {"notes": ["VASP then ran HSE06 on three of the defect's structures and on the perfect cell, with the atoms held. Those are the states that were stable in r²SCAN or might become so, and the hybrid hasn't tested any other charge. The valence-band top is the perfect cell's highest level, moved by r²SCAN's step from its k-point to the true top, and the gap of 5.3 eV is HSE06's by our DFT code.", "The study in r²SCAN has these doubts. At a charge of −1, but for the move of the conduction-band bottom to HSE06's, electrons are bound hardly more deeply than in the perfect crystal, if at all, and may lie on the host. So that charge isn't counted. Whether a charge more negative than +1 is stable isn't known, since that turns on an energy that this method can't give. The hybrid ran only on its structures, so a level beside a charge of −1 isn't settled here either.", "As the Fermi level rises through the gap, the defect's charge seems to go from +1 to −1. (+1/−1) isn't settled, and came out 4.07 eV above the valence-band top and 1.24 eV below the conduction-band bottom. It takes more than one electron at once (negative U), and there the charge 0 lies 0.35 eV higher.", "Counting from the valence-band top, the study from r²SCAN's energies, in the same gap, has (+1/−1) at 4.23 eV. Not all of that study's levels are settled.", "At a charge of +1, it has 2 Si at 2.04 to 2.26 Å, 2 O at 2.44 Å and 4 Ba at 2.62 to 2.80 Å, where O had 2 Si at 1.79 to 1.83 Å, 2 O at 2.35 Å and 4 Ba at 2.80 to 2.84 Å, and lies 0.3 Å off the site. At a charge of −1, it has 2 Si at 1.88 to 2.54 Å and 1 Ba at 2.58 Å, where O had 2 Si at 1.79 to 1.83 Å, and lies 0.3 Å off the site.", "HSE06 often makes so wide a gap too narrow, by a few tenths of an eV or, in the widest, by over 2 eV, so levels may lie further from one edge or both than is given, and one just inside the true gap may be missed.", "The remaining notes are on the crystal's structure and ground state.", "The crystal lies 256 meV per atom above another structure of this formula, one from the Materials Project in space group C2/c."], "on_the_method": {"known_error": "Twenty donors' levels were 0.13 eV from measured ones on average, but the eight deeper than 0.1 eV were 0.3 off and the worst 1.2."}}, "run_times": {"this_property": ["Our DFT code, r²SCAN single point (15 atoms, 4×4×4 k-mesh): 9 s on 4 vCPUs (AMD EPYC).", "Our DFT code, HSE06 single point with band energies (15 atoms, 36 k-points, bands at 1 k-point): 25 s on 16 vCPUs (AMD EPYC).", "Our DFT code, r²SCAN single point with band energies (15 atoms, 128 k-points, bands at 4 k-points): 8 s on 4 vCPUs (AMD EPYC).", "Our DFT code, r²SCAN DFPT Γ-point phonons, permittivity and Born charges with their ground state (15 atoms, 4×4×4 k-mesh, further k-points of its own for the field's response): 27 s on 16 vCPUs (AMD EPYC).", "pydefect, finite-size charge corrections, 13 runs: 2 to 3 s each on 4 vCPUs, summing to 33 s.", "Its runs, timed or not, include those on the perfect crystal, and the semilocal search for the defect's structures."]}}